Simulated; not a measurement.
{"material": "amorphous SiO₂/largely crystalline HfO₂ with an oxide layer of V, at 10.9×10¹⁴ cations/cm²", "family": "thinner and thicker dipole layers between amorphous silica and largely crystalline hafnia", "design": {"dopant": "V", "codopant": null, "share": 50, "cations": 12}, "added_cations_1e14_per_cm2": {"V": 10.88}, "method": "Learned potentials made this structure. NEP89 quenched the two films, and PET-MAD relaxed them, and then, with every mass set to 25 u, melted the middle of the stack at 5000 K, held it at 3200 K for 4.5 ps, cooled it to 1400 K in 9 ps and then to 100 K, and relaxed it. r²SCAN at 500 eV (PAW, Γ point, dipole correction) then relaxed it for up to 12 steps, towards 0.12 eV/Å. Atoms tagged 0 stayed where the potentials put them, and those tagged 2 moved as one body. The undoped stacks' and crystalline oxides' values were calculated beforehand in the DFT code, with the same PAW files. A threshold shift is the vacuum step of a blank, which is the same stack with a layer of HfO₂, less this stack's. Each film's order is measured by the strongest Bragg peak of its outermost 12 cations, which is 1 in a perfect crystal. With only that many atoms, even a glass has a sizeable peak by chance. They are mostly atoms that are held during the melt, so either film can be less ordered nearer the layer. A cell counts only if a chain of bonds to oxygen joins the silica to the hafnia. By our own rule, a bond is within 1.25 times the sum of two covalent radii, or 3.1 Å for Ag, Cd, Hg, Tl, Pb, Bi and Po. This test wasn't applied to the blank's cells, or to those of the check against measurements. The blank's layer has as many cations as this one. What HSE06 adds to the blank is taken from a blank with eight.", "check_against_measurements": "At this dose the method failed its check. With La, Al and Y, mean shifts from the blank were 0.37 V off, where predicting no shift gives 0.29, though the three came out in the measured order. From the stack with no layer, which wasn't the check's zero, they were 0.20 V off. The measured values were interpolated or scaled from other doses, and the other elements and quantities are unchecked at this one. No measured shift was compared for V.", "limits": "There is no silicon channel, gate metal or fixed charge, and the layer was put at the interface by hand. The potentials have no explicit long-range electrostatics. PET-MAD's energies favour large dipoles more than r²SCAN's do, so it probably exaggerates differences between layers. The slab's free faces can set its gap. The melt's height is fixed by an assumed volume for each oxide, which the added thickness mostly repeats.", "zero_of_the_shifts": "The blank only adds HfO₂ to HfO₂, which should shift nothing, yet its vacuum step lies 0.41 ± 0.05 V from that of the stack with no layer, for an unknown cause. So the zero of these shifts is unsure by about that much, and those from the blank were mostly more negative than the measured ones.", "threshold_shift_of_all_cells_V": {"mean": -0.652, "standard_error": 0.079, "cells": 111, "mean_from_the_stack_with_no_layer": -0.259}, "left_out_of_the_mean_because": "the gap was under 0.2 eV", "r2SCAN": {"vacuum_step_hafnia_less_silica_eV": -3.156, "slab_gap_eV": 0.011, "highest_filled_state_shares": {"Si": 0.0, "O": 0.2, "Hf": 0.02, "V": 0.78}, "lowest_empty_state_shares": {"Si": 0.04, "O": 0.96, "Hf": 0.0, "V": 0.0}, "threshold_shift_V": 2.513, "largest_force_left_eV_per_angstrom": 0.084, "dopants": {"V": {"effective_coordination_number": 3.96, "oxygen_bond_angstrom": 1.734, "share_of_its_oxygens_on_Si": 0.14, "share_of_its_oxygens_on_Hf": 0.66}}, "strongest_Bragg_peak_of_the_outermost": {"Hf": 0.95, "Si": 0.6}, "fewest_bonds_to_cut_to_part_the_films": 3, "Si_O_Si_bridges": 44, "oxygens_on_one_Si": 8, "O_O_bonds": 0}, "structure_from_the_learned_potentials": {"cell_angstrom": [10.5, 10.5, 32.0], "elements": "Si Si O O Si O Si O Si Si O O O O O O Si O O Si O O Si O O O O O Si O O O O Si O O Si Si O O Si O Si Si O O Si Si O O O O O O Si O O O O O O O Si O O Si O Si Si O O Si O O O O O O Hf O Hf O O O Hf O O O O O O O Hf O O Hf O O O Hf O Hf Hf Hf Hf O Hf O Hf Hf O Hf O O O O O Hf O O Hf Hf O O Hf Hf O O O O O O O O O Hf Hf O O O Hf O Hf Hf V V O V O O O O O V O O O O O O O V O V V O O O O O O O O O V O O O O V V O V V O O", "tags": "010100001110000111011110010011111110011000011100010101100011100111101110222111122111211111221222111121221221211221212112212121111211122211211112111111111111111111111111111111111111111111", "positions_angstrom": [[4.026, 0.804, 6.04], [8.414, 4.743, 12.524], [7.85, 9.579, 5.194], [7.566, 6.733, 9.956], [6.425, 9.243, 5.952], [7.815, 1.216, 8.408], [9.622, 6.257, 5.869], [5.628, 2.714, 8.687], [4.702, 8.204, 10.268], [3.524, 0.452, 10.729], [1.978, 5.566, 11.573], [0.784, 2.546, 5.349], [5.471, 4.987, 5.4], [0.204, 5.222, 5.169], [9.85, 6.064, 7.488], [5.295, 7.602, 8.91], [10.076, 4.046, 10.997], [1.403, 9.905, 9.279], [6.724, 6.075, 7.461], [6.327, 6.356, 8.963], [10.08, 4.451, 9.454], [3.288, 3.968, 9.9], [2.4, 4.035, 11.226], [9.876, 7.841, 5.522], [8.093, 5.905, 5.36], [4.325, 9.737, 10.031], [2.8, 4.302, 5.288], [1.184, 4.244, 7.362], [7.251, 7.235, 11.476], [8.634, 3.415, 11.542], [1.445, 6.317, 9.128], [2.788, 1.432, 9.638], [5.037, 4.96, 13.79], [4.666, 3.946, 8.993], [5.569, 5.123, 9.683], [3.598, 0.368, 7.573], [8.024, 10.09, 8.317], [1.89, 6.857, 10.597], [9.69, 2.404, 15.447], [4.524, 2.376, 5.884], [1.084, 0.961, 5.652], [5.212, 10.276, 5.568], [9.383, 9.387, 5.764], [8.498, 9.794, 11.324], [5.82, 1.031, 16.181], [4.737, 1.191, 11.484], [1.238, 4.073, 5.75], [2.177, 0.593, 8.362], [4.113, 4.438, 7.541], [6.219, 2.64, 12.891], [6.049, 7.687, 5.553], [3.369, 7.424, 10.628], [2.629, 0.649, 5.172], [8.132, 9.466, 9.796], [4.647, 0.953, 15.034], [6.734, 9.429, 7.554], [9.28, 9.691, 7.369], [1.032, 0.646, 7.24], [9.849, 5.358, 12.009], [0.969, 3.236, 11.219], [0.924, 8.056, 11.105], [10.432, 10.447, 5.071], [4.257, 4.004, 5.984], [7.406, 0.365, 11.954], [7.287, 5.88, 12.396], [1.014, 9.667, 10.849], [10.068, 10.258, 11.381], [0.467, 5.274, 8.382], [6.034, 1.058, 12.442], [8.291, 8.346, 12.062], [9.222, 1.312, 18.042], [6.55, 6.152, 5.867], [5.522, 9.729, 26.117], [7.987, 8.31, 24.775], [2.972, 9.853, 26.23], [7.646, 3.375, 16.884], [0.688, 7.047, 14.322], [3.994, 2.865, 23.075], [8.029, 2.793, 19.055], [10.495, 9.881, 26.274], [9.823, 1.306, 25.921], [6.391, 8.911, 20.685], [0.294, 8.105, 24.265], [7.085, 2.807, 23.282], [9.59, 4.644, 25.788], [6.416, 6.349, 18.449], [5.594, 3.839, 21.502], [4.798, 6.217, 21.042], [1.556, 3.373, 22.52], [7.488, 6.165, 22.675], [3.083, 6.51, 26.158], [8.011, 4.458, 24.604], [1.942, 9.913, 20.572], [0.587, 2.969, 26.067], [8.456, 6.336, 26.248], [6.743, 9.914, 24.548], [3.216, 0.966, 19.983], [3.47, 0.05, 15.711], [5.256, 5.199, 24.031], [5.106, 10.204, 20.114], [5.551, 1.254, 24.312], [7.56, 8.171, 22.044], [4.226, 8.192, 25.669], [1.916, 2.965, 24.542], [10.062, 6.964, 20.48], [2.739, 8.22, 24.255], [1.628, 9.916, 24.624], [9.717, 6.626, 18.456], [4.278, 1.006, 25.921], [9.744, 0.411, 22.296], [0.078, 4.748, 24.095], [9.648, 7.985, 25.826], [0.396, 6.396, 26.13], [4.039, 3.388, 17.865], [2.817, 4.758, 24.314], [0.151, 0.958, 24.185], [5.804, 1.696, 26.929], [3.986, 4.811, 22.408], [7.992, 6.886, 20.311], [8.674, 2.916, 26.63], [6.952, 6.284, 24.731], [8.789, 4.098, 22.648], [8.062, 0.826, 25.2], [4.694, 9.725, 18.114], [4.346, 4.893, 25.823], [2.577, 2.617, 19.002], [7.912, 10.122, 22.802], [5.702, 8.254, 23.857], [6.621, 0.732, 18.776], [3.502, 2.97, 25.992], [2.359, 6.099, 22.105], [7.779, 5.876, 16.46], [2.995, 4.14, 20.493], [5.575, 6.722, 26.105], [2.756, 1.102, 24.4], [1.71, 6.42, 24.56], [7.998, 7.548, 17.795], [0.812, 2.941, 20.05], [6.034, 4.249, 26.609], [9.583, 2.365, 22.428], [2.953, 6.827, 20.251], [10.215, 5.234, 21.577], [6.555, 5.41, 20.387], [6.864, 2.763, 25.69], [4.718, 3.471, 13.421], [2.055, 0.013, 16.815], [2.785, 5.247, 15.598], [1.232, 4.189, 21.101], [1.774, 4.276, 17.749], [8.067, 3.985, 20.725], [3.554, 6.135, 18.355], [5.576, 1.042, 21.532], [2.064, 9.648, 18.21], [6.061, 10.355, 17.397], [5.78, 7.945, 11.475], [6.936, 9.008, 16.876], [3.658, 8.794, 20.574], [9.251, 7.982, 16.162], [2.287, 10.365, 11.654], [1.267, 8.059, 20.257], [5.179, 5.116, 16.375], [3.491, 4.893, 17.206], [0.83, 9.748, 15.816], [9.162, 0.216, 19.279], [8.937, 3.758, 15.643], [5.397, 0.293, 13.769], [8.359, 4.283, 14.11], [1.297, 10.141, 22.441], [1.782, 1.581, 17.393], [8.332, 1.166, 20.456], [1.139, 5.687, 19.649], [9.491, 8.503, 21.676], [6.413, 3.986, 18.866], [4.189, 2.488, 14.836], [5.576, 2.358, 22.586], [3.318, 3.408, 12.403], [0.112, 0.247, 20.261], [10.322, 4.942, 16.14], [8.803, 9.11, 18.863], [0.243, 5.182, 18.032], [1.169, 5.436, 14.945], [1.147, 7.068, 16.88], [0.362, 8.016, 15.777], [6.59, 4.966, 17.23], [1.009, 4.31, 13.873], [9.626, 4.035, 18.488]]}, "structure_after_r2SCAN": {"cell_angstrom": [10.5, 10.5, 32.0], "elements": "Si Si O O Si O Si O Si Si O O O O O O Si O O Si O O Si O O O O O Si O O O O Si O O Si Si O O Si O Si Si O O Si Si O O O O O O Si O O O O O O O Si O O Si O Si Si O O Si O O O O O O Hf O Hf O O O Hf O O O O O O O Hf O O Hf O O O Hf O Hf Hf Hf Hf O Hf O Hf Hf O Hf O O O O O Hf O O Hf Hf O O Hf Hf O O O O O O O O O Hf Hf O O O Hf O Hf Hf V V O V O O O O O V O O O O O O O V O V V O O O O O O O O O V O O O O V V O V V O O", "tags": "010100001110000111011110010011111110011000011100010101100011100111101110222111122111211111221222111121221221211221212112212121111211122211211112111111111111111111111111111111111111111111", "positions_angstrom": [[4.026, 0.804, 6.04], [8.697, 4.927, 12.722], [7.85, 9.579, 5.194], [7.624, 6.717, 9.997], [6.425, 9.243, 5.952], [7.815, 1.216, 8.408], [9.622, 6.257, 5.869], [5.628, 2.714, 8.687], [4.786, 8.265, 10.273], [3.581, 0.476, 10.778], [2.166, 5.696, 11.554], [0.784, 2.546, 5.349], [5.471, 4.987, 5.4], [0.204, 5.222, 5.169], [9.85, 6.064, 7.488], [5.412, 7.665, 8.935], [10.272, 4.158, 11.142], [1.416, 9.911, 9.271], [6.724, 6.075, 7.461], [6.39, 6.381, 8.976], [10.203, 4.458, 9.566], [3.383, 3.944, 9.963], [2.589, 4.154, 11.327], [9.876, 7.841, 5.522], [8.093, 5.905, 5.36], [4.519, 9.836, 10.119], [2.8, 4.302, 5.288], [1.184, 4.244, 7.362], [7.309, 7.243, 11.51], [8.881, 3.543, 11.819], [1.466, 6.329, 9.095], [2.826, 1.412, 9.657], [5.412, 4.994, 14.048], [4.71, 3.98, 8.994], [5.597, 5.163, 9.676], [3.598, 0.368, 7.573], [8.024, 10.09, 8.317], [1.938, 6.925, 10.53], [10.1, 2.632, 15.551], [4.524, 2.376, 5.884], [1.084, 0.961, 5.652], [5.212, 10.276, 5.568], [9.383, 9.387, 5.764], [8.529, 9.832, 11.306], [6.452, 1.34, 16.306], [4.692, 1.196, 11.728], [1.238, 4.073, 5.75], [2.177, 0.593, 8.362], [4.113, 4.438, 7.541], [6.35, 2.695, 12.92], [6.049, 7.687, 5.553], [3.366, 7.601, 10.474], [2.629, 0.649, 5.172], [8.153, 9.468, 9.79], [5.172, 1.095, 15.277], [6.734, 9.429, 7.554], [9.28, 9.691, 7.369], [1.032, 0.646, 7.24], [10.088, 5.529, 12.094], [1.16, 3.355, 11.418], [0.93, 8.07, 11.078], [10.432, 10.447, 5.071], [4.257, 4.004, 5.984], [7.439, 0.42, 11.902], [7.475, 5.947, 12.498], [1.043, 9.676, 10.84], [10.1, 10.285, 11.364], [0.467, 5.274, 8.382], [6.114, 1.107, 12.51], [8.303, 8.407, 12.069], [9.953, 1.65, 18.438], [6.55, 6.152, 5.867], [6.276, 10.043, 26.576], [8.741, 8.624, 25.233], [3.726, 10.166, 26.689], [8.319, 3.793, 17.194], [1.467, 7.318, 14.755], [4.748, 3.183, 23.552], [8.697, 3.098, 19.432], [11.249, 10.194, 26.732], [10.577, 1.62, 26.379], [7.216, 9.33, 21.073], [1.038, 8.408, 24.725], [7.816, 3.131, 23.742], [10.344, 4.957, 26.246], [7.224, 6.783, 18.855], [6.325, 4.14, 21.924], [5.537, 6.518, 21.462], [2.301, 3.702, 22.972], [8.255, 6.529, 23.2], [3.837, 6.824, 26.617], [8.765, 4.772, 25.062], [2.754, 10.204, 21.077], [1.341, 3.283, 26.526], [9.21, 6.649, 26.707], [7.497, 10.228, 25.006], [3.985, 1.279, 20.441], [4.177, 0.153, 16.163], [6.003, 5.504, 24.488], [5.862, 10.551, 20.494], [6.305, 1.568, 24.77], [8.328, 8.522, 22.47], [4.98, 8.506, 26.127], [2.67, 3.279, 25.0], [10.789, 7.311, 20.848], [3.493, 8.533, 24.713], [2.382, 10.23, 25.083], [10.3, 6.934, 18.905], [5.032, 1.32, 26.38], [10.503, 0.701, 22.709], [0.853, 5.066, 24.574], [10.402, 8.299, 26.284], [1.15, 6.709, 26.588], [4.746, 3.644, 18.28], [3.571, 5.071, 24.772], [0.884, 1.278, 24.632], [6.558, 2.01, 27.388], [4.717, 5.115, 22.838], [8.723, 7.186, 20.888], [9.428, 3.229, 27.088], [7.706, 6.598, 25.189], [9.507, 4.404, 23.059], [8.816, 1.139, 25.658], [5.588, 10.153, 18.48], [5.1, 5.207, 26.281], [3.302, 2.922, 19.445], [8.681, 10.461, 23.276], [6.402, 8.602, 24.337], [7.227, 1.479, 19.112], [4.256, 3.284, 26.45], [3.088, 6.374, 22.524], [8.393, 6.358, 16.75], [3.739, 4.478, 20.929], [6.329, 7.036, 26.563], [3.51, 1.415, 24.858], [2.464, 6.734, 25.018], [8.771, 7.961, 18.075], [1.546, 3.324, 20.504], [6.788, 4.562, 27.068], [10.298, 2.669, 22.826], [3.695, 7.113, 20.621], [10.929, 5.573, 22.012], [7.29, 5.756, 20.756], [7.618, 3.077, 26.148], [4.945, 3.572, 13.577], [2.836, 0.197, 17.327], [3.386, 5.351, 15.976], [1.969, 4.564, 21.558], [2.464, 4.522, 18.19], [8.747, 4.257, 21.159], [4.216, 6.465, 18.745], [6.322, 1.358, 21.973], [2.951, 9.815, 18.705], [6.847, 10.969, 17.738], [5.798, 7.874, 11.51], [7.952, 9.745, 17.43], [4.481, 9.11, 20.976], [9.97, 8.286, 16.444], [2.328, 10.336, 11.644], [2.046, 8.374, 20.76], [5.852, 5.462, 16.787], [4.124, 5.143, 17.626], [1.578, 9.94, 16.38], [10.07, 0.535, 19.669], [9.498, 4.045, 15.83], [5.747, 0.378, 13.957], [8.784, 4.646, 14.356], [2.071, 10.431, 22.929], [2.534, 1.76, 17.913], [9.096, 1.335, 20.82], [1.838, 6.025, 20.074], [10.24, 8.916, 22.061], [7.167, 4.4, 19.225], [4.516, 2.539, 15.003], [6.32, 2.688, 23.007], [3.565, 3.669, 12.536], [1.004, 0.663, 20.684], [10.918, 5.099, 16.446], [9.766, 9.403, 19.291], [0.931, 5.466, 18.418], [1.79, 5.604, 15.312], [1.73, 7.16, 17.337], [1.114, 8.222, 16.202], [7.29, 5.39, 17.583], [1.583, 4.623, 14.111], [10.286, 4.343, 18.893]]}, "notes_on_the_results": {"note": "This is one small cell. Its step scatters from cell to cell by 0.6 to 1.2 V, depending on the layer, so only the mean of many is a prediction. A state's shares are as the DFT code divides it among the atoms, and another division would give other shares. In 27 of the 111 cells in the mean, cutting 3 bonds or fewer would part the two films. The other 84 have a mean shift of −0.61 ± 0.08 V."}, "run_times": ["melt and quench of 2 cells with the learned potential PET-MAD, 64 runs (186 atoms): 2,496 to 8,073 s each on 4 vCPUs (AMD EPYC, Intel Xeon).", "r²SCAN relaxation, 127 runs (186 atoms): 136 to 1,476 s each on 16 vCPUs (AMD EPYC, Intel Xeon).", "HSE06 single point, 4 runs (186 atoms): 783 to 1,793 s each on 16 vCPUs (AMD EPYC, Intel Xeon)."]}